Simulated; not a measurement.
{"formula": "Rb2KRhF6", "space_group": "Fm-3m", "property": "refractive index and optical absorption", "method": {"name": "r²SCAN by independent particles, moved to HSE06's gap, without excitons, local fields, phonons or spin–orbit coupling", "program": "dft", "known_error": "In our tests on 54 crystals with direct gaps over 1.2 eV, it missed the refractive index measured below the gap by 3% on average, while Abbe numbers were about a quarter too high, and absorption near the edge was often only half the measured."}, "notes": ["If this gap lies between the filled and the empty d levels of Rh, excitations within that shell can absorb light far below it.", "The onsets share the error of HSE06's gap. In our tests on 13 compounds of Ru, Rh or Os without moments, to which it gave under 2.3 eV, HSE06's gap was always wider than the measured one, by 0.35 eV on average.", "The remaining notes are on the crystal's structure and ground state.", "In our tests on compounds of Rh, Ir, Pd, Pt or Au with oxygen or a halogen, the gap in r²SCAN was typically 30 to 50% narrower than HSE06's, which may itself be too wide."], "caution": "Some of these results are doubtful; see the notes after them.", "structure": {"cell": {"a": 8.902}, "sites": [["Rb", "8c", 0.25, 0.25, 0.25], ["K", "4a", 0, 0, 0], ["Rh", "4b", 0.5, 0.5, 0.5], ["F", "24e", 0.2776, 0, 0]], "relaxed_in": "r²SCAN", "starting_structure": "a measured one from the Crystallography Open Database"}, "values": {"refractive_index_at_long_wavelengths": 1.5, "electronic_permittivity": 2.26, "refractive_index_at_589_nm": 1.51, "abbe_number": 70, "onset_of_direct_absorption_at_1_per_μm_eV": 8.18, "onset_above_band_gap_eV": 3.47, "onset_of_direct_absorption_at_10_per_μm_eV": 8.25, "direct_absorption_at_589_nm_per_μm": 0, "efficiency_of_an_ideal_solar_cell_0.5_μm_thick_by_direct_absorption_percent": 0.0}, "ground_state": {"method": "r²SCAN", "program": "dft", "energy_above_hull_meV_per_atom": 0, "magnetic_order": "none"}, "notes_on_the_results": {"notes": ["Every transition is moved up by 1.90 eV, which makes the least direct gap 4.72 eV, as in HSE06. That is also its band gap.", "The transition across r²SCAN's least direct gap, at X, is forbidden or nearly so: its Kane energy 2|p|²/m is under 0.01 eV. No transition at that point up to 3.0 eV higher has a mean Kane energy of 1 eV.", "Direct absorption that is under 1 per μm, but can still matter in a thick piece, begins at the least direct gap of 4.72 eV.", "Up to 12 eV, the mean ε₂, smoothed, has peaks of 4.9 at 8.4 eV and 6.4 at 9.3 eV.", "Spin–orbit coupling, which is left out, narrows the least direct gap by 0.11 eV, and may move the onsets by as much."]}, "run_times": {"this_property": ["HSE06 single point (10 atoms, 4×4×4 k-mesh): 10 s on 16 vCPUs (AMD EPYC).", "r²SCAN single point with independent-particle optics, 2 runs (10 atoms, 5×5×5 k-mesh): 5 s (1 k-point for the optics, 23 empty bands) and 39 s (41 empty bands) on 4 vCPUs (AMD EPYC).", "Together these used 5.6 vCPU-minutes."]}}